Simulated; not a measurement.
{"formula": "(NH4)2ReBr6", "space_group": "Fm-3m", "property": "altermagnetism and spin splitting", "method": {"name": "r²SCAN+rVV10", "program": "dft", "known_error": "Its classing of a given order agreed with a second analysis for all 137 antiferromagnets in our tests, so it is as sure as the calculated order and structure."}, "notes": ["The values leave out spin–orbit coupling.", "The remaining notes are on the crystal's structure and ground state.", "Without a U, the gap in r²SCAN+rVV10 of a compound with moments on an open d shell can be several times too narrow.", "The magnetic orders were compared without spin–orbit coupling, which is strong on Re, and can change which is lowest.", "r²SCAN+rVV10 can choose the wrong magnetic order, or give one to a crystal that really has none."], "caution": "The crystal's structure or ground state is in some doubt; see the notes after the results.", "structure": {"cell": {"a": 10.329}, "sites": [["N", "8c", 0.25, 0.25, 0.25], ["H", "32f", 0.3074, 0.3074, 0.3074], ["Re", "4a", 0, 0, 0], ["Br", "24e", 0.2434, 0, 0]], "relaxed_in": "r²SCAN+rVV10", "starting_structure": "a measured one from the Crystallography Open Database"}, "values": {"is_altermagnet": false, "largest_spin_moment_within_a_sphere_μB": 1.96}, "ground_state": {"method": "r²SCAN+rVV10", "program": "dft", "energy_above_hull_meV_per_atom": 0, "magnetic_order": "antiferromagnetic"}, "notes_on_the_results": {"notes": ["In the calculated order, spins are opposed in 2/3 of the Re–Re pairs at 7.30 Å and in none at 10.33 Å. The real crystal's pattern can be another.", "It isn't an altermagnet, since a translation takes one spin's atoms to the other's, which makes the two spins' bands the same at every k-point. None of the orders that were searched is one.", "The remaining notes are on the crystal's structure and ground state.", "In its magnetic order, a distortion strains the crystal by up to 0.2%, which is averaged out in the structure that is given."]}}